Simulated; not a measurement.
{"formula": "AgVF6", "space_group": "C2/m", "property": "elastic stiffness", "method": {"name": "r²SCAN, from the stresses under small strains with the atoms relaxed, at 0 K", "program": "dft", "known_error": "In our tests of r²SCAN on semiconductors and insulators without moments, the bulk modulus was typically 6% from the measured one (167 crystals), and the shear modulus 4%, mostly too high (57)."}, "notes": ["The remaining notes are on the crystal's structure and ground state.", "r²SCAN puts Cu's and Ag's filled d levels too high, so such a compound's gap is typically 1 to 2 eV too narrow, and can close."], "caution": "Some of these results are doubtful; see the notes after them.", "structure": {"cell": {"a": 8.079, "b": 6.165, "c": 5.184, "beta": 116.81}, "sites": [["Ag", "2a", 0, 0, 0], ["V", "2d", 0, 0.5, 0.5], ["F", "4i", 0.271, 0, 0.4714], ["F", "8j", 0.0702, 0.2954, 0.7736]], "relaxed_in": "r²SCAN", "starting_structure": "a calculated one, made by putting other elements into a structure from the Materials Project or the Crystallography Open Database and relaxing it with the learned potential PET-OMat"}, "values": {"bulk_modulus_GPa": null, "shear_modulus_GPa": null, "young_modulus_GPa": null, "poisson_ratio": null, "elastically_stable": null, "elastic_constants_GPa": null, "density_g_per_cm3": 3.93}, "ground_state": {"method": "r²SCAN", "program": "dft", "energy_above_hull_meV_per_atom": 9, "magnetic_order": "none"}, "notes_on_the_results": {"notes": ["A strain of about 1% moves atoms by up to 0.33 Å, too far for the stresses to be taken as linear in it, so there are no reliable elastic constants. The crystal is very soft along that motion, or unstable. Atoms of the site F2, counting that element's sites in the structure's order, move furthest, one of them roughly along [011], under the strain ε₁ = +0.1%, ε₃ = −0.1%, ε₄ = +0.1%, ε₅ = +1.5%, ε₆ = −1.5% (x along a and y in the plane of a and b).", "A linear fit to the stresses all the same gives, in GPa, C₁₁ = 11.1, C₁₂ = 12.1, C₁₃ = 14.7, C₂₂ = 30.6, C₂₃ = 12.3, C₃₃ = 32.3, C₄₄ = 8.1, C₅₅ = 17.1, C₆₆ = −25.5, C₁₅ = 6.3, C₂₅ = −5.3, C₃₅ = 8.9, C₄₆ = −26.0 (atoms relaxed under strains of about 1%, x along a and y in the plane of a and b). By those the crystal would be mechanically unstable, but such a fit can't show that it is. These numbers may be far off, and don't count as results.", "The remaining notes are on the crystal's structure and ground state.", "The crystal's relaxation moved far from the starting structure.", "The crystal lies 9 meV per atom above another structure of this formula, one from Alexandria in space group R-3."]}, "run_times": {"this_property": ["r²SCAN relaxation in a fixed cell for the elastic constants, 8 runs (8 atoms, 175 k-points): from 14 s (4 steps) to 2.1 min (7 steps) on 4 vCPUs, summing to 5.5 min."]}}